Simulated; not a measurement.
{"formula": "Sr3Ca4Ag4", "space_group": "Immm", "property": "optical response and colour of a metal", "method": {"name": "r²SCAN", "program": "dft", "known_error": "In our tests on 21 metals, its reflectance near 633 nm missed the measured one by 4 percentage points in the median, but by 19 to 28 in copper, TiN and AuAl₂, and in an earlier test by 38 in VN."}, "notes": ["The spectrum is that of independent particles, without local fields or spin–orbit coupling. The free electrons' damping isn't calculated, but taken as 0.1 eV. The transitions between bands are smeared by 0.1 eV, and their lifetimes, which would smooth peaks and dips, are left out.", "A reflectance is a flat surface's at normal incidence, and the colour is that of its mirror reflection in daylight. They and ε are means over polarisations. The film is free-standing and has that mean ε, and the sunlight is AM1.5G. The sphere is far smaller than the wavelength, and a value for a range is a mean over photon energy.", "r²SCAN puts the filled d bands of Ag too high, so any transitions from them begin too low, in a true metal by some tenths of an eV.", "The lowest plasmon is taken as the first energy at which ε₁ rises through zero with an ε₂ under 2, or under 5 if that zero is sharp. The strongest peak of energy loss can lie far higher."], "values": {"unscreened_plasma_energy_of_free_electrons_eV": 3.37, "polarisation_of_plasmon_and_onset": "none, as they are those of the mean ε", "lowest_plasmon_eV": 4.18, "interband_onset_eV": null, "width_of_clear_window_above_plasmon_eV": 0.0, "reflectance_percent": {"450 nm": 60, "550 nm": 70, "633 nm": 76, "650 nm": 77}, "permittivity_at_633_nm": {"ε1": -10, "ε2": 5.7}, "interband_ε2": {"0.5 eV": 61, "0.75 eV": 43, "1 eV": 30, "1.25 eV": 23, "1.5 eV": 14, "2 eV": 5.3, "3 eV": 2.8, "5 eV": 2.4}, "plasmonic_quality_−ε1/ε2_at_633_nm": 1.8, "colour_CIELAB": {"L*": 87, "a*": 1, "b*": 9, "C*": 9}, "sunlight_absorbed_by_an_opaque_piece_percent": 29, "daylight_through_a_10_nm_film_percent": 56, "width_of_hyperbolic_range_eV": 0.0, "absorption_of_a_small_sphere_in_water_um2_per_um3": {"400 to 700 nm": 59, "700 to 1350 nm": 4.9}, "mean_interband_ε2_from_800_to_2500_nm": 32}, "structure": {"cell": {"a": 4.282, "b": 9.637, "c": 17.638}, "sites": [["Sr", "2a", 0, 0, 0], ["Sr", "4j", 0.5, 0, 0.3954], ["Ca", "8l", 0, 0.3126, 0.3292], ["Ag", "4h", 0, 0.2097, 0.5], ["Ag", "4i", 0, 0, 0.2485]], "relaxed_in": "r²SCAN", "starting_structure": "a calculated one from the Alexandria database"}, "ground_state": {"method": "r²SCAN", "program": "dft", "energy_above_hull_meV_per_atom": 42, "magnetic_order": "none"}, "notes_on_the_results": {"notes": ["The free electrons' plasma energy is 3.37 eV (3.3 along a, 3.4 along b and 3.3 along c). With the transitions between bands, the lowest plasmon lies at 4.18 eV, where the mean ε₁ rises through zero and ε₂, with the free electrons' part, is 1.9. By axis, the lowest plasmons are: 4.06 eV along a, 4.25 eV along b and 4.35 eV along c.", "Up to 8 eV, the mean ε₂ of the transitions between bands has a local peak of 3.3 at 5.7 eV. It is already over 1 at 0.3 eV, the lowest energy that is looked at, so no onset is given. It is over 1 at the plasmon, so no clear window, in which it would stay under 1, opens there.", "At 633 nm, depending on the polarisation, it reflects 75% along a, 78% along b and 75% along c, a contrast of 3 points.", "Between 0.5 and 5 eV, a small sphere of it in water absorbs with its most prominent peak at 3.28 eV, where its cross-section for each volume is 113 μm² per μm³ and ε is −2.2 + 2.1i for the polarisation that absorbs most. The sphere's plasmon needs ε₁ near −3.5 and a small ε₂.", "From 4.06 eV to 4.34 eV, ε₁ is negative for one polarisation and positive for another, and that is the widest of several such stretches. But to count as hyperbolic it has to be larger in size than ε₂ in both, and no such range is 0.05 eV wide. Within that stretch it comes nearest at 4.14 eV, where ε is 0.21 + 2.0i along a, −0.19 + 1.7i along b and −0.20 + 1.9i along c."]}, "run_times": {"this_property": ["r²SCAN single point with independent-particle optics (11 atoms, 192 k-points, 96-point k-mesh for the optics, 207 bands, k·p interpolation between the k-points): 3.0 min on 4 vCPUs (AMD EPYC)."]}}